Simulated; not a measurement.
{"title": "Dissociative adsorption, on a free monolayer of MoS₂, with one top S in 16 missing: H₂S dissociates at a bond to H", "sort": "dissociative adsorption", "process": "Steps of this sort occur in chemical vapour and atomic layer deposition. These molecules and this surface are one of many combinations that were calculated for comparison, and need not be a working process.", "equation": "H₂S → SH* + H*", "notation": "A star marks what is bound to the surface.", "surface": "a free monolayer of MoS₂, with one top S in 16 missing", "molecules": ["H₂S, hydrogen sulfide"], "series": [{"series": "on several surfaces: H₂S dissociates at a bond to H", "what_changes": "the surface", "here": "a free monolayer of MoS₂, with one top S in 16 missing"}, {"series": "on a free monolayer of MoS₂, with one top S in 16 missing: HY dissociates at a bond to H", "what_changes": "the molecule HY", "here": "H₂S"}], "method": {"slab": "The sheet has the bulk crystal's lattice, and one atom is held so that it can't drift. The cell has r²SCAN+rVV10's own lattice constants. For this record DFT relaxed all but the 1 held atoms of the slab's 47 (Mo₁₆S₃₁), in a periodic cell of 12.69 by 12.69 Å at 120° (1.40 nm²) that is 20 Å high. Any DFT that went into making the slab beforehand, as for its lattice constants, was done in our DFT code, another plane-wave PAW code.", "dft": "Plane-wave PAW DFT in VASP 6.6.1, with a cutoff of 500 eV, a 2×2 mesh of k-points shifted from Γ by 0.5 and 0.5 of a step, Gaussian smearing of 0.01 eV and a dipole correction. Each gas is one molecule in a box, at the same cutoff. The PAW datasets are VASP's H_GW, Mo_sv_GW and S_h, whose projectors are applied in real space on slabs. Structures were converged on r²SCAN+rVV10's own forces, to 0.03 eV/Å unless a doubt says otherwise, by our optimiser, in which a learned potential only chooses the next point. Each energy is then a single point from a fresh start, with its total moment held at a whole number. Where a closed shell on a slab had orbitals that polarise easily, or a narrow gap, a start with opposed moments was tried too, and a triplet if that won, if the gap was narrow or, in r²SCAN+rVV10, if one atom had filled and empty levels close together. A molecule with a small gap was tried at other total moments. Other methods began from r²SCAN+rVV10's moments, and on a slab kept an open shell's total. The lowest state is given, and that search can miss a lower one. The values in HSE06-D3(BJ), rev-vdW-DF2 and RPBE are such single points on r²SCAN+rVV10's structures, and not those methods' own minima or saddles. RPBE has no dispersion term, so can put a state that dispersion binds, as it does a large adsorbed molecule, far too high. Short launches in RPBE start each run, seed its spins, and print the charges of r²SCAN+rVV10's orbitals, which they then hold still. Their energies and forces, of which VASP can warn, aren't used.", "search": "Paths were searched with the potential PET-MAD (PET-MAD-S 1.6, learned from r²SCAN without spin), with D3(BJ) added. From 3 choices of reacting atoms it relaxed 194 poses with the bonds half made, tried to climb from 20 of them to saddles, and drove the bonds from 20 other starts, and found 32 paths, repeats included. The choices were of these sorts: with the molecule's H brought to an S atom bonded to three Mo, and its S to a Mo atom bonded to five S; with the molecule's H brought to an S atom bonded to three Mo, and its S to a Mo atom bonded to five S, across the bond between those. A second learned potential made 138 further searches for saddles and relaxed 200 poses of the adsorbed gas. 7 of the lowest paths were then tried in DFT. The record gives one that runs downhill from the gas if there is one, and otherwise the lowest, preferring those without side reactions. Each saddle has a negative curvature in DFT, and was followed down on both sides. A lower path, or another reaction altogether, may exist. Any barrier between the gas and the path's start wasn't searched for in DFT.", "zero_point_terms": "They are harmonic, from the vibrations of 13 atoms at and around the reacting bonds, with all the others held. Each is for r²SCAN+rVV10's own states, and needn't suit a method whose value is between others. DFT's are from central differences of 0.03 Å, which soften the turning of an X–H, so that a free H₂'s or HF's reads up to about 200i cm⁻¹. "}, "known_errors": ["This sort of step missed our check against measurements. Against 2 measured activation energies of water's and methanol's sticking on Si(001), with zero-point terms added, r²SCAN+rVV10 was off by 0.45 eV on average (123% of their mean size), and too low in each. On the same structures the error was 0.27 eV (74%) in HSE06-D3(BJ), 0.33 eV (92%) in rev-vdW-DF2, 0.15 eV (40%) in RPBE. An apparent activation energy of sticking is only a rough measure of the saddle's energy from the gas. No precursor was checked. These checks, and any counts of repeated searches, are from calculations in our DFT code, another code. On our DFT code's structures for 81 cases, VASP's barriers and energies differed from that code's by a mean 0.016 eV in r²SCAN+rVV10 (1.4% of their mean size), by 0.009 eV or less in HSE06-D3(BJ) and RPBE (under 1%), and by 0.031 eV in rev-vdW-DF2 (3%). In the 38 quickest of 64 cases that were repeated whole, r²SCAN+rVV10's values differed by a median 0.013 eV (1%). But three of those searches ended with another path or site, and had values up to fourfold, or 1.5 eV, apart.", "In 97 random steps of this kind, searched with one potential, a second search with twice the tries found a path more than 0.1 eV lower, or one with no barrier, in 16, where barriers averaged 0.9 eV. Three slower ones hadn't ended, and neither search can find a mechanism that wasn't among its routes.", "In our DFT code, a finer k-mesh moved barriers and reaction energies by under 0.01 eV on average (under 1%), and by 0.17 eV at most.", "Energies are electronic ones, extrapolated to no smearing, with no zero-point, thermal or entropy terms and no spin–orbit coupling. They hold for this slab and coverage, and the slab's size wasn't varied for this case."], "doubts": ["Some of these results are doubtful; see the notes after them."], "reacting_bonds": {"site_and_mechanism": "with the molecule's H brought to an S atom bonded to three Mo, and its S to a Mo atom bonded to five S", "bonds_to_form": ["H49–S33", "S48–Mo32"], "bonds_to_break": ["H49–S48"]}, "outcome": "One saddle was found on the path.", "values": [{"quantity": "barrier", "definition": "The energy of the saddle less that of the path's start.", "eV": null}, {"quantity": "saddle's energy from the gas", "definition": "The energy of the saddle less that of the reactants apart. It's negative where the saddle lies below the gas's level.", "eV": null}, {"quantity": "reverse barrier", "definition": "The energy of the saddle less that of the path's end.", "eV": null}, {"quantity": "largest rise", "definition": "Each method's own largest rise from one state to a later one, between the reactants and the products, among the states that it calculated. In r²SCAN+rVV10 it's from the path's start to the saddle.", "eV": null}, {"quantity": "adsorption energy", "definition": "The energy of the path's start less that of the reactants apart. It's negative where the gas binds, before it reacts. Only places near the reacting sites were searched.", "eV": {"r²SCAN+rVV10": -0.24, "HSE06-D3(BJ)": -0.68, "rev-vdW-DF2": -0.27, "RPBE": 0.81}, "agreement": "The slab's 3 methods with dispersion agree on the sign, and span 0.44 eV, or 183% of r²SCAN+rVV10's value. RPBE, without dispersion, has the opposite sign to r²SCAN+rVV10.", "zero_point_term_to_add_eV": {"r²SCAN+rVV10": 0.11}}, {"quantity": "reaction energy", "definition": "The energy of the path's end less that of the reactants apart. It's negative where the step releases energy. The product is the minimum in which this path ends, and may not be the lowest.", "eV": {"r²SCAN+rVV10": 0.33, "HSE06-D3(BJ)": -0.16, "rev-vdW-DF2": 0.39, "RPBE": 1.42}, "agreement": "The slab's 3 methods with dispersion disagree on the sign, and span 0.55 eV, or 167% of r²SCAN+rVV10's value. RPBE, without dispersion, has the same sign as r²SCAN+rVV10.", "zero_point_term_to_add_eV": {"r²SCAN+rVV10": 0.04}}, {"quantity": "reaction energy to the lowest product found", "definition": "The same equation's energy, to the lowest product found, which DFT relaxed from a like state that this or another case had reached on the same face. This case's series take this value. In it Mo32 is bonded to S45, S44, S16, S12, S13 and S48; S33 is bonded to Mo17, Mo21 and Mo20; S48 is bonded to H50, Mo31 and Mo32; H49 is bonded to Mo20.", "eV": {"r²SCAN+rVV10": -0.36, "HSE06-D3(BJ)": -0.88, "rev-vdW-DF2": -0.41, "RPBE": 0.67}, "agreement": "The slab's 3 methods with dispersion agree on the sign, and span 0.52 eV, or 144% of r²SCAN+rVV10's value. RPBE, without dispersion, has the opposite sign to r²SCAN+rVV10."}], "notes": ["No rate is given, since the barrier or the vibrations that were calculated don't support one.", "HSE06-D3(BJ)'s exact exchange is on VASP's coarser grid (PRECFOCK = Fast). "], "states": {"about": "All of these are r²SCAN+rVV10's, unless a key names another method. An atom's number is its place in the cell, and a bonded neighbour is any atom within about 1.3 times the sum of the covalent radii, which at a saddle can be a mere contact. Energies count from the surface before the step, with any arriving gas far away. An imaginary wavenumber is from DFT's curvature along a direction that the optimiser's model gave, so its size is roughly a lower limit. Stiff vibrations are the harmonic ones above 1300 cm⁻¹, of the atoms around the reacting bonds alone. An atom's moment is that within its Voronoi cell. A slab's gap and edges are those of the whole thin slab at its k-points, surface states and underside included, so they aren't the material's own. Those points omit Γ, so they can overstate even the slab's gap, and serve only to compare states. Where a molecule has no bound empty level, its LUMO is a state of its box. The dipole is the whole cell's, and is positive where its positive end is on top. Bader's charges are from VASP's smooth valence density, in basins that critic2 found, and in tests lay up to 0.23 e from those of our DFT code (about 6% of Si's, and 10% of H's). ", "in_order": [{"state": "the surface before the step", "is": "a minimum", "bonded_neighbours_Å": {"Mo32": "S16 2.37, S13 2.39, S12 2.39, S45 2.39, S44 2.39", "S33": "Mo17 2.39, Mo20 2.39, Mo21 2.43"}, "bader_charges_e": {"Mo32": 1.14, "S33": -0.67}, "gap_eV": {"r²SCAN+rVV10": 1.22, "HSE06-D3(BJ)": 1.68}, "band_edges_from_the_vacuum_eV": {"r²SCAN+rVV10": {"highest_filled": -6.07, "lowest_empty": -4.85}, "HSE06-D3(BJ)": {"highest_filled": -6.28, "lowest_empty": -4.6}}, "dipole_e_Å": 0.0}, {"state": "the arriving gas", "is": "a molecule of H₂S", "lengths_Å": {"H49–S48": 1.34}, "stiff_vibrations_per_cm": [2692, 2705], "bonded_neighbours_Å": {"S48": "H49 1.34, H50 1.34", "H49": "S48 1.34"}, "bader_charges_e": {"S48": 0.12, "H49": -0.06}, "homo_lumo_gap_eV": {"r²SCAN+rVV10": 6.15, "HSE06-D3(BJ)": 6.45}}, {"state": "the path's start", "is": "a minimum", "energy_eV": -0.24, "lengths_Å": {"H49–S33": 2.47, "S48–Mo32": 2.43, "H49–S48": 1.39}, "stiff_vibrations_per_cm": [1365, 2048, 2203], "bonded_neighbours_Å": {"Mo32": "S44 2.39, S45 2.39, S16 2.41, S12 2.42, S13 2.42, S48 2.43", "S33": "Mo20 2.39, Mo17 2.40, Mo21 2.40", "S48": "H49 1.39, H50 1.39, Mo32 2.43, Mo31 2.56, Mo20 2.59", "H49": "S48 1.39"}, "bader_charges_e": {"Mo32": 1.25, "S33": -0.69, "S48": -0.16, "H49": -0.03, "sum over the atoms from the gas": -0.23}, "gap_eV": {"r²SCAN+rVV10": 1.14, "HSE06-D3(BJ)": 1.57}, "dipole_e_Å": 0.2, "other_bonds_since_the_reactants": "Mo20–S48 and Mo31–S48 formed"}, {"state": "the saddle", "is": "a saddle", "lengths_Å": {"H49–S33": 1.57, "S48–Mo32": 2.43, "H49–S48": 1.95}, "angles_deg": {"S48–H49–S33": 116, "H49–S48–Mo32": 103}, "imaginary_wavenumber_per_cm": 820, "stiff_vibrations_per_cm": [2186], "bonded_neighbours_Å": {"Mo32": "S44 2.39, S45 2.40, S12 2.41, S13 2.41, S16 2.41, S48 2.43", "S33": "H49 1.57, Mo20 2.39, Mo17 2.41, Mo21 2.56", "S48": "H50 1.38, Mo32 2.43, Mo31 2.50, Mo20 2.65", "H49": "S33 1.57"}, "bader_charges_e": {"Mo32": 1.26, "S33": -0.58, "S48": -0.41, "H49": 0.07, "sum over the atoms from the gas": -0.34}, "moments_muB": {"cell": 0.0, "Mo20": 0.36, "Mo21": -0.25}, "gap_eV": {"r²SCAN+rVV10": 0.63, "HSE06-D3(BJ)": 1.07}, "dipole_e_Å": 0.19, "other_bonds_since_the_reactants": "Mo20–S48 and Mo31–S48 formed"}, {"state": "the path's end", "is": "a minimum", "energy_eV": 0.33, "lengths_Å": {"H49–S33": 1.4, "S48–Mo32": 2.45, "H49–S48": 2.56}, "stiff_vibrations_per_cm": [2047, 2162], "bonded_neighbours_Å": {"Mo32": "S44 2.39, S45 2.40, S16 2.40, S12 2.41, S13 2.41, S48 2.45", "S33": "H49 1.40, Mo17 2.43, Mo20 2.45, Mo21 2.68", "S48": "H50 1.39, Mo32 2.45, Mo31 2.45, Mo20 2.69", "H49": "S33 1.40"}, "bader_charges_e": {"Mo32": 1.26, "S33": -0.44, "S48": -0.43, "H49": 0.0, "sum over the atoms from the gas": -0.43}, "moments_muB": {"cell": 0.0, "Mo20": 0.63, "Mo21": -0.6, "H49": -0.11, "H50": 0.11}, "gap_eV": {"r²SCAN+rVV10": 0.7, "HSE06-D3(BJ)": 1.28}, "dipole_e_Å": 0.23, "other_bonds_since_the_reactants": "Mo20–S48 and Mo31–S48 formed"}]}, "structures": {"about": "Positions in Å of the reacting groups and the atoms that hold them, with the vacuum along +z. The slab is periodic in its plane, so two bonded atoms may be printed a cell apart. The minima and saddles are r²SCAN+rVV10's.", "the path's start": "S12 3.18 9.14 6.10; S13 4.76 11.87 6.10; S16 6.32 9.14 6.13; Mo17 6.35 12.80 7.64; Mo20 7.95 10.09 7.58; Mo21 9.52 12.80 7.63; Mo31 6.32 7.26 7.61; Mo32 4.75 10.05 7.70; S33 7.94 11.86 9.18; S44 3.14 9.12 9.21; S45 4.75 11.91 9.21; S48 6.30 9.15 9.34; H49 6.71 10.04 10.32; H50 5.61 8.44 10.31", "the saddle": "S12 3.18 9.11 6.12; S13 4.76 11.86 6.12; S16 6.34 9.11 6.14; Mo17 6.34 12.76 7.68; Mo20 7.99 10.08 7.53; Mo21 9.52 12.77 7.64; Mo31 6.33 7.28 7.70; Mo32 4.74 10.03 7.70; S33 7.84 11.72 9.26; S44 3.15 9.11 9.23; S45 4.73 11.88 9.23; S48 6.30 9.16 9.35; H49 6.99 10.78 10.19; H50 5.54 8.62 10.37", "the path's end": "S12 3.19 9.13 6.07; S13 4.77 11.86 6.09; S16 6.36 9.14 6.12; Mo17 6.34 12.78 7.66; Mo20 7.98 10.09 7.57; Mo21 9.56 12.82 7.53; Mo31 6.34 7.29 7.66; Mo32 4.74 10.04 7.67; S33 7.84 11.81 9.31; S44 3.13 9.12 9.18; S45 4.73 11.89 9.20; S48 6.23 9.06 9.35; H49 7.00 11.30 10.31; H50 5.38 8.52 10.30"}, "notes_on_the_results": {"doubts": ["Another proposed path, which might be lower, came to nothing in DFT. A fragment took another site first."]}, "run_times": ["search for the step's paths with the learned potential PET-MAD and D3(BJ) (50 atoms): 1,598 s on 16 vCPUs (AMD EPYC).", "first guesses at the step's saddles with the learned potential PET-MAD and D3(BJ) (50 atoms): 141 s on 16 vCPUs (AMD EPYC).", "searches for saddles and their ends with a learned potential, and not DFT, 3 runs (50 atoms): 10 to 195 s each on one shared H100.", "turning groups about their bonds, with no energies: 4 s on 4 vCPUs (AMD EPYC).", "relaxations with a learned potential, and not DFT, 2 runs (50 atoms): 12 to 38 s each on one shared H100.", "checks of the proposed structures with the learned potential PET-MAD and D3(BJ), 2 runs (50 atoms): 20 to 126 s each on 8 vCPUs (AMD EPYC, Intel Xeon).", "r²SCAN+rVV10 relaxation in VASP, with the learned potential PET-MAD choosing the steps, 11 runs (47 to 50 atoms): 248 to 2,602 s each on 32 vCPUs (AMD EPYC, Intel Xeon).", "r²SCAN+rVV10 single point in VASP, after a rough start in RPBE, 17 runs (47 to 50 atoms): 927 to 3,358 s each on 32 vCPUs (AMD EPYC, Intel Xeon).", "r²SCAN+rVV10 relaxation of a molecule in VASP, with the learned potential PET-MAD choosing the steps (3 atoms): 68 s on 8 vCPUs (AMD EPYC).", "r²SCAN+rVV10 single point of a molecule in VASP, after a rough start in RPBE (3 atoms): 72 s on 8 vCPUs (AMD EPYC).", "r²SCAN+rVV10 search for saddles and their ends in VASP, with the learned potential PET-MAD choosing the steps, 2 runs (50 atoms): 22,019 to 80,545 s each on 32 vCPUs (AMD EPYC).", "search for the lowest product with the learned potential PET-MAD and D3(BJ) (50 atoms): 82 s on 16 vCPUs (Intel Xeon).", "rev-vdW-DF2 single point in VASP, after a rough start in RPBE, 3 runs (47 to 50 atoms): 641 to 1,138 s each on 16 vCPUs (AMD EPYC).", "RPBE single point in VASP, after a rough start in RPBE, 3 runs (47 to 50 atoms): 629 to 744 s each on 16 vCPUs (Intel Xeon).", "HSE06-D3(BJ) single point in VASP, after a rough start in RPBE, 5 runs (47 to 50 atoms): 3,392 to 6,336 s each on 32 vCPUs (AMD EPYC, Intel Xeon).", "rev-vdW-DF2 single point of a molecule in VASP, after a rough start in RPBE (3 atoms): 44 s on 8 vCPUs (Intel Xeon).", "RPBE single point of a molecule in VASP, after a rough start in RPBE (3 atoms): 30 s on 8 vCPUs (Intel Xeon).", "HSE06-D3(BJ) single point of a molecule in VASP, after a rough start in RPBE (3 atoms): 36 s on 8 vCPUs (Intel Xeon).", "rev-vdW-DF2 single point in VASP, after a rough start in RPBE, 2 runs (50 atoms): 329 to 1,118 s each on 32 vCPUs (AMD EPYC).", "RPBE single point in VASP, after a rough start in RPBE, 2 runs (50 atoms): 385 to 870 s each on 32 vCPUs (AMD EPYC, Intel Xeon).", "r²SCAN+rVV10 force constants by finite differences in VASP, 4 runs (47 to 50 atoms): 8,858 to 19,677 s each on 32 vCPUs (AMD EPYC).", "r²SCAN+rVV10 force constants by finite differences in VASP (3 atoms): 723 s on 8 vCPUs (Intel Xeon)."]}